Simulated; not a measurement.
{"material": "P6₃/mmc Mg(10-11) on P6₃mc Ru₇B₃(10-10)", "family": "joints between two conductors", "design": {"substrate": "Ru7B3", "film": "Mg", "fit": 1}, "method": "One abrupt interface between two stoichiometric slabs in vacuum, at 0 K, with the film strained to the substrate. Indices are on the axes of each space group's standard setting. Each crystal was relaxed beforehand in r²SCAN+rVV10 in VASP. The learned potential PET-MAD ranked its faces and endings, and with D3 chose the arrangement, and but for magnetic metals and some other magnets set the film's thinning and inner displacements and each slab's far face, which DFT holds as they are. r²SCAN+rVV10 in our DFT code (PAW, 480 eV, dipole correction) relaxed up to 6 Å on each side of the interface, and the same atoms of each slab alone, for up to three pairs of endings. The values are those of the pair with the highest work of separation less the cost of its two cuts, which is the potential's less what the bare slabs gain in DFT.", "check_against_measurements": {"summary": "The works were compared with published values for 30 pairs. The 6 pairs of solid elements, whose values rest on estimated surface energies, were 0.27 J/m² off (root mean square), but the 24 of a metal on a carbide, nitride or boride, mostly measured as liquid drops and then raised by 28% (the median by which the solid metals' calculated surface energies exceed their liquids' measured surface tensions), were 1.3 J/m² too high on average, and their differences hardly beat predicting none (1.15 against 1.26 J/m²). The work functions of 41 faces, nearly all of elements, were 0.31 eV off, and 0.11 eV too low on average. Works between other compounds, and the distance, are unchecked. About a fifth of the library was added after this comparison: most of its magnets, ordered alloys and semimetals, every crystal of over 24 atoms, and those with Pr, Nd or a noble gas.", "properties": {"work of separation": {"bar": "missed, with an error in a change of 1.18 J/m², against a bar of 0.45 and 1.44 for predicting no change", "least_change_taken_as_resolved": "1.45 J/m²"}, "contact potential": {"bar": "missed, with an error in a change of 0.41 eV, against a bar of 0.30 and 0.82 for predicting no change", "least_change_taken_as_resolved": "0.45 eV"}}}, "warnings": ["Nothing tests how far the two crystals would react in time, or whether this interface could be grown. Other faces, endings or oxygen contents can give very different values."], "substrate": {"formula": "Ru7B3", "space_group": "P6_3mc", "lattice_lengths_A": [7.454, 7.454, 4.7], "face": "(10-10)", "cells_in_the_ending": 1, "outer_planes_before_relaxing": "Ru₃, B₂ at 0.7 Å, Ru at 1.0 Å, RuB at 1.7 Å", "on_the_relaxed_bare_face": "each element's outermost atom lies at a depth of 0.0 Å for Ru and 0.2 Å for B", "bare_work_function_eV": 4.86}, "film": {"formula": "Mg", "space_group": "P6_3/mmc", "lattice_lengths_A": [3.142, 3.142, 5.236], "face": "(10-11)", "cells_in_the_ending": 1, "outer_planes_before_relaxing": "Mg, Mg at 0.4 Å, Mg at 2.4 Å, Mg at 2.8 Å", "note": "The lattice lengths are the unstrained crystal's, and the bare levels the strained film's.", "bare_work_function_eV": 3.88}, "fit": "4 cells of Mg(10-11) on 2 of Ru₇B₃(10-10), with [01-1-1] along [1-210], in 70.1 Å² and 120 atoms; the film is strained by −0.7% and −4.9% in the plane and +2.0% along its normal", "values": {"work_of_separation_J_per_m2": 3.49, "shortest_distance_across_A": 2.48, "contact_potential_eV": -0.98}, "standard_errors": {}, "definitions": {"work_of_separation_J_per_m2": "The energy to part the interface into two relaxed slabs, with the film still strained.", "shortest_distance_across_A": "The shortest distance between an atom of the substrate and one of the film.", "contact_potential_eV": "The film's work function less the substrate's, on the bare faces that join."}, "search": ["the learned potential PET-MAD, with D3's dispersion, relaxed 48 placings of 3 pairs of endings, and has a work of separation of 3.70 J/m² for this one", "Ru₇B₃ ends, before relaxing and in one cell of its face, in Ru₃, B₂ at 0.7 Å, Ru at 1.0 Å, RuB at 1.7 Å", "Mg ends, before relaxing and in one cell of its face, in Mg, Mg at 0.4 Å, Mg at 2.4 Å, Mg at 2.8 Å"], "other_endings": ["in the same DFT with Ru₇B₃ ending in Ru₂, B₂ at 0.4 Å, Ru at 0.8 Å, RuB at 1.5 Å (the cut goes through a plane of Ru₃, and leaves it partly filled, with Ru₂), which ranks 0.50 J/m² behind: contact potential −0.94 eV and work of separation 3.27 J/m², with a bare work function of 4.82 eV for Ru₇B₃ and Mg–B nearest across (its joined cell's furthest atom, of Mg, moved 0.70 Å)", "in the same DFT with Ru₇B₃ ending in Ru, Ru₃ at 1.3 Å, B₂ at 1.8 Å, Ru at 2.1 Å (the cut goes through a plane of Ru₃, and leaves it partly filled, with Ru), which ranks 0.57 J/m² behind: contact potential −0.86 eV and work of separation 3.23 J/m², with a bare work function of 4.74 eV for Ru₇B₃ and Mg–B nearest across (its joined cell's furthest atom, of Mg, moved 1.43 Å; less sure, for a rearranged joined cell)"], "bonding": "shortest distance across 2.48 Å (Mg–B, the film's atom first); contacts within 1.17 times their covalent radii and 0.7 Å of both atoms' shortest: Mg–B 7.1 per nm² at 2.48–2.60 Å, Mg–Ru 35.7 per nm² at 2.61–3.27 Å", "structure": {"cell_A": [[0.0, 7.454, 0.0], [-9.399, 0.0, 0.0], [0.0, 0.0, 38.4]], "symbols": "Ru Ru Ru B B Ru Ru B Ru Ru Ru Ru B Ru Ru B B Ru Ru Ru Ru Ru Ru B B Ru Ru B Ru Ru Ru Ru B Ru Ru B B Ru Ru Ru Ru Ru Ru B B Ru Ru B Ru Ru Ru Ru B Ru Ru B B Ru Ru Ru Ru Ru Ru B B Ru Ru B Ru Ru Ru Ru B Ru Ru B B Ru Ru Ru Mg Mg Mg Mg Mg Mg Mg Mg Mg Mg Mg Mg Mg Mg Mg Mg Mg Mg Mg Mg Mg Mg Mg Mg Mg Mg Mg Mg Mg Mg Mg Mg Mg Mg Mg Mg Mg Mg Mg Mg", "substrate_atoms": 80, "positions_from_the_learned_potential_A": [[-4.91, 3.72, 7.63], [-1.56, 6.04, 7.86], [-1.56, 1.41, 7.86], [-3.66, 5.44, 7.89], [-3.65, 2.01, 7.89], [-3.82, 7.45, 8.51], [-2.51, 3.72, 8.78], [-1.15, 7.45, 9.29], [-4.74, 2.34, 9.8], [-4.74, 5.11, 9.8], [-2.41, 6.02, 10.36], [-2.4, 1.43, 10.35], [-3.38, 3.73, 10.76], [-4.7, 7.45, 11.1], [-1.53, 3.73, 11.74], [-1.11, 1.61, 12.03], [-1.11, 5.84, 12.03], [-3.87, 2.37, 12.46], [-3.87, 5.09, 12.46], [-2.34, 0.0, 12.69], [-4.69, 0.0, 13.81], [-1.52, 2.36, 14.05], [-1.52, 5.09, 14.05], [-3.46, 1.61, 14.48], [-3.46, 5.84, 14.48], [-3.86, 3.73, 14.81], [-2.35, 0.0, 15.4], [-1.04, 3.73, 15.72], [-4.74, 6.07, 16.17], [-4.74, 1.39, 16.16], [-2.37, 2.34, 16.73], [-2.36, 5.12, 16.72], [-3.5, 0.01, 17.29], [-4.79, 3.73, 17.61], [-1.45, 0.01, 17.95], [-1.31, 5.44, 18.66], [-1.28, 2.03, 18.66], [-3.87, 6.02, 18.75], [-3.91, 1.44, 18.75], [-2.49, 3.73, 18.96], [-0.21, 3.72, 7.63], [-6.26, 6.04, 7.86], [-6.26, 1.41, 7.86], [-8.36, 5.44, 7.89], [-8.35, 2.01, 7.89], [-8.52, 7.45, 8.51], [-7.2, 3.72, 8.78], [-5.85, 7.45, 9.29], [-0.04, 2.34, 9.8], [-0.04, 5.11, 9.8], [-7.11, 6.02, 10.36], [-7.1, 1.43, 10.35], [-8.08, 3.73, 10.76], [-9.39, 7.45, 11.1], [-6.23, 3.73, 11.74], [-5.81, 1.61, 12.03], [-5.81, 5.84, 12.03], [-8.57, 2.37, 12.46], [-8.57, 5.09, 12.46], [-7.04, 0.0, 12.69], [-9.39, 0.0, 13.81], [-6.21, 2.36, 14.04], [-6.21, 5.09, 14.05], [-8.14, 1.6, 14.45], [-8.14, 5.86, 14.45], [-8.55, 3.73, 14.78], [-7.04, 0.0, 15.42], [-5.78, 3.73, 15.7], [-0.03, 6.04, 16.13], [-0.03, 1.42, 16.13], [-7.06, 2.35, 16.72], [-7.06, 5.12, 16.73], [-8.19, 0.0, 17.26], [-0.14, 3.73, 17.65], [-6.18, 7.45, 18.15], [-5.88, 5.37, 18.56], [-5.91, 2.09, 18.57], [-8.67, 6.01, 18.68], [-8.63, 1.45, 18.7], [-7.17, 3.74, 19.0], [-7.81, 3.01, 30.77], [-5.98, 5.54, 30.48], [-5.85, 3.16, 28.32], [-8.71, 1.91, 27.97], [-6.24, 5.13, 25.85], [-6.74, 2.02, 25.5], [-4.36, 5.23, 23.34], [-7.07, 3.88, 22.88], [-6.93, 1.58, 20.74], [-4.84, 3.79, 20.37], [-5.46, 1.15, 30.77], [-3.63, 3.67, 30.48], [-3.5, 1.29, 28.32], [-6.36, 0.05, 27.97], [-3.9, 3.27, 25.85], [-4.39, 0.15, 25.5], [-1.9, 3.44, 23.48], [-4.69, 2.11, 23.1], [-4.49, 7.39, 20.92], [-2.44, 2.05, 20.94], [-3.11, 6.74, 30.77], [-1.28, 1.81, 30.48], [-1.15, 6.88, 28.32], [-4.01, 5.64, 27.97], [-1.55, 1.4, 25.85], [-2.04, 5.74, 25.5], [-9.02, 1.55, 23.27], [-2.33, 0.16, 23.17], [-2.35, 5.38, 21.01], [-0.28, 0.04, 20.63], [-0.76, 4.87, 30.77], [-8.33, 7.4, 30.48], [-8.2, 5.02, 28.32], [-1.66, 3.78, 27.97], [-8.59, 6.99, 25.85], [-9.09, 3.88, 25.5], [-6.62, 7.18, 23.35], [-9.36, 5.78, 23.08], [-9.38, 3.69, 20.46], [-7.01, 5.93, 20.66]], "relaxed_positions_A": [[-4.91, 3.72, 7.63], [-1.56, 6.04, 7.86], [-1.56, 1.41, 7.86], [-3.66, 5.44, 7.89], [-3.65, 2.01, 7.89], [-3.82, 7.45, 8.51], [-2.51, 3.72, 8.78], [-1.15, 7.45, 9.29], [-4.74, 2.34, 9.8], [-4.74, 5.11, 9.8], [-2.41, 6.02, 10.36], [-2.4, 1.43, 10.35], [-3.38, 3.73, 10.76], [-4.7, 7.45, 11.1], [-1.53, 3.73, 11.74], [-1.11, 1.61, 12.03], [-1.11, 5.84, 12.03], [-3.87, 2.37, 12.46], [-3.87, 5.09, 12.46], [-2.34, 0.0, 12.69], [-4.69, 0.0, 13.81], [-1.53, 2.37, 14.05], [-1.54, 5.08, 14.05], [-3.46, 1.6, 14.48], [-3.46, 5.85, 14.48], [-3.85, 3.73, 14.79], [-2.37, -0.0, 15.42], [-1.02, 3.72, 15.74], [-4.76, 6.07, 16.18], [-4.76, 1.39, 16.16], [-2.4, 2.34, 16.75], [-2.4, 5.11, 16.74], [-3.53, 0.01, 17.32], [-4.82, 3.73, 17.61], [-1.48, 0.01, 17.98], [-1.33, 5.43, 18.71], [-1.29, 2.03, 18.72], [-3.91, 6.01, 18.76], [-3.96, 1.45, 18.76], [-2.52, 3.72, 18.98], [-0.21, 3.72, 7.63], [-6.26, 6.04, 7.86], [-6.26, 1.41, 7.86], [-8.36, 5.44, 7.89], [-8.35, 2.01, 7.89], [-8.52, 7.45, 8.51], [-7.2, 3.72, 8.78], [-5.85, 7.45, 9.29], [-0.04, 2.34, 9.8], [-0.04, 5.11, 9.8], [-7.11, 6.02, 10.36], [-7.1, 1.43, 10.35], [-8.08, 3.73, 10.76], [-9.39, 7.45, 11.1], [-6.23, 3.73, 11.74], [-5.81, 1.61, 12.03], [-5.81, 5.84, 12.03], [-8.57, 2.37, 12.46], [-8.57, 5.09, 12.46], [-7.04, 0.0, 12.69], [-9.39, 0.0, 13.81], [-6.22, 2.37, 14.05], [-6.22, 5.08, 14.05], [-8.14, 1.6, 14.47], [-8.14, 5.86, 14.47], [-8.56, 3.73, 14.77], [-7.05, 0.0, 15.43], [-5.75, 3.73, 15.71], [-0.06, 6.05, 16.13], [-0.05, 1.4, 16.14], [-7.1, 2.36, 16.73], [-7.1, 5.1, 16.74], [-8.22, -0.01, 17.29], [-0.16, 3.72, 17.66], [-6.2, 7.44, 18.13], [-5.92, 5.37, 18.62], [-5.96, 2.08, 18.61], [-8.7, 5.99, 18.69], [-8.64, 1.46, 18.71], [-7.21, 3.74, 18.99], [-7.82, 2.99, 30.89], [-5.99, 5.52, 30.6], [-5.86, 3.14, 28.44], [-8.72, 1.89, 28.09], [-6.25, 5.11, 25.97], [-6.75, 2.0, 25.62], [-4.36, 5.23, 23.45], [-7.1, 3.89, 23.03], [-6.99, 1.59, 20.82], [-4.88, 3.78, 20.4], [-5.47, 1.13, 30.89], [-3.64, 3.65, 30.6], [-3.51, 1.27, 28.44], [-6.37, 0.03, 28.09], [-3.91, 3.25, 25.97], [-4.4, 0.13, 25.62], [-1.91, 3.43, 23.57], [-4.72, 2.09, 23.2], [-4.54, 7.39, 20.95], [-2.5, 2.05, 21.0], [-3.12, 6.72, 30.89], [-1.29, 1.79, 30.6], [-1.16, 6.86, 28.44], [-4.02, 5.62, 28.09], [-1.56, 1.38, 25.97], [-2.05, 5.72, 25.62], [-9.03, 1.52, 23.4], [-2.38, 0.16, 23.27], [-2.4, 5.38, 21.07], [-0.33, 0.04, 20.65], [-0.77, 4.85, 30.89], [-8.34, 7.38, 30.6], [-8.21, 5.0, 28.44], [-1.67, 3.76, 28.09], [-8.6, 6.97, 25.97], [-9.1, 3.86, 25.62], [-6.63, 7.16, 23.46], [-9.38, 5.79, 23.18], [-9.43, 3.68, 20.47], [-7.08, 5.92, 20.75]], "largest_force_eV_per_A": 0.04}, "run_times": ["structure search with the learned potential PET-MAD and D3 (120 atoms): 286 s on 16 vCPUs (AMD EPYC).", "r²SCAN+rVV10 relaxation of a slab in our DFT code, 7 runs (40 to 120 atoms): 20 to 174 s each on 16 vCPUs (AMD EPYC).", "r²SCAN+rVV10 single point of a slab in our DFT code, 7 runs (40 to 120 atoms): 19 to 150 s each on 16 vCPUs (AMD EPYC)."]}